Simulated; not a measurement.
{"formula": "Nb6C5", "space_group": "C2/m", "property": "pair of antisites", "of": {"defect": "C and Nb on each other's sites", "ends_as": "another defect, in which an exchanged atom lies far from the site that it was given", "charge": 0}, "method": {"name": "r²SCAN supercell, relaxed in a fixed cell", "program": "dft", "known_error": "It wasn't checked against measurement; in seven tests a larger cell changed it by up to 0.34 eV, and may change it by more where the two atoms aren't neighbours or leave their sites."}, "notes": ["Two nearby atoms of unlike elements, from among C and Nb, were exchanged in a supercell of 66 atoms that repeats every 9.5 Å, and all atoms were relaxed in the fixed cell.", "An element's sites are numbered in the order in which the structure lists them."], "caution": "Some of these results are doubtful; see the notes after them.", "values": {"energy_to_exchange_two_nearby_atoms_eV": 13.25}, "structure": {"cell": {"a": 5.491, "b": 9.49, "c": 5.48, "beta": 109.68}, "sites": [["Nb", "4i", 0.2356, 0, 0.7646], ["Nb", "8j", 0.2405, 0.1766, 0.2466], ["C", "2a", 0, 0, 0], ["C", "4g", 0, 0.333, 0], ["C", "4h", 0, 0.1648, 0.5]], "relaxed_in": "r²SCAN", "starting_structure": "a measured one from the Crystallography Open Database"}, "ground_state": {"method": "r²SCAN", "program": "dft", "energy_above_hull_meV_per_atom": 0, "magnetic_order": "none"}, "notes_on_the_results": {"notes": ["The cheapest pair that stays exchanged is C1–Nb2 (3.82 Å), whose exchange takes 13.25 eV.", "The exchanged Nb ends 1.1 Å and the exchanged C ends 1.4 Å from the site that it was given, so the energy is that of what the swap turns into, and not of a plain pair of antisites. The distances that shorten by 0.4 Å or more, to under 3.6 Å, are 2 Nb–Nb from 3.33 to 2.54 Å, 2 Nb–Nb from 3.33 to 2.78 Å, 1 C–Nb from 3.07 to 2.14 Å, 2 C–C from 2.17 to 1.41 Å, 1 C–Nb from 3.82 to 2.35 Å, 1 Nb–Nb from 3.82 to 3.27 Å and 14 more, which may include new bonds. Besides, 2 Nb and 1 C move by 1.1 to 1.4 Å.", "A learned potential (PET-OMat) gave DFT its first guesses, and looked for other minima only for other pairs. Also relaxed: C2–Nb2 (3.83 Å), 0.23 eV higher; C2–Nb2 (3.89 Å), 0.35 eV higher; C1–Nb1 (3.95 Å), 0.40 eV higher; C2–Nb2 (3.97 Å), 0.64 eV higher; C2–Nb1 (3.80 Å), 1.02 eV higher. C1–Nb1 (2.11 Å), C2–Nb2 (2.14 Å), C3–Nb1 (2.23 Å), C2–Nb1 (2.24 Å), C1–Nb2 (2.28 Å), C3–Nb2 (2.21 Å), C2–Nb2 (2.27 Å) and C3–Nb2 (3.85 Å) don't count, since on relaxing one of the two atoms goes back to its own site, or to another site of its element, or a like atom takes the site that it left. Further pairs were relaxed only with that potential, which puts C3–Nb1 (3.97 Å) and C3–Nb2 (3.92 Å) higher, though it can misrank them. The relaxation kept any symmetry that the pair has, which may be all that stops its atoms from going back.", "The remaining notes are on the crystal's structure and ground state.", "Learned potentials relaxed some other structures of this formula and put them higher, and DFT didn't calculate them, so one may still be lower."]}, "run_times": {"this_property": ["The learned potential PET-OMat, relaxations of a supercell with an antisite pair, 2 runs (66 atoms): 28 s (7 defect positions) and 70 s (9 defect positions) on 16 vCPUs.", "r²SCAN relaxation in a fixed cell, 15 runs (66 atoms, 3×3×3 k-mesh): from 5.5 min (6 steps) to 25 min (19 steps) on 16 vCPUs, summing to 3.5 h.", "r²SCAN single point, 30 runs: from 14 s (11 atoms, 1,080 k-points) to 7.1 min (66 atoms, 180 k-points) on 16 vCPUs, summing to 2.0 h.", "r²SCAN single point (11 atoms, 162 k-points): 10 s on 4 vCPUs (AMD EPYC).", "Together these used 89 vCPU-hours.", "Its runs, timed or not, include those on the perfect crystal."]}}